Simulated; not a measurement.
{"formula": "Tl3USb3S8", "space_group": "R-3m", "property": "pair of antisites", "of": {"defect": "two of Sb, Tl and U on each other's sites", "charge": 0}, "method": {"name": "r²SCAN+rVV10 supercell, relaxed in a fixed cell", "program": "dft", "known_error": "It wasn't checked against measurement; in our tests larger cells changed it by up to 0.52 eV, and may change it by more where the two atoms aren't neighbours or leave their sites."}, "notes": ["Only the neutral defect was calculated, though in a crystal with a gap a charged one may cost less.", "The values leave out spin–orbit coupling.", "The remaining notes are on the crystal's structure and ground state.", "A partly filled 5f shell has several states in r²SCAN, and a calculation can end in one that is up to 0.1 eV per atom above the lowest, with another gap and another ranking of the magnetic orders.", "The ground state's moments on uranium are the spins alone, without the orbital moments that spin–orbit coupling brings. The real moments on uranium, and their order, may be quite different, or they may vanish.", "r²SCAN puts the filled 5f levels of uranium too high and the empty ones too low, so the real gap may be much wider than r²SCAN's.", "The ground state's band edges weren't searched for again with spin–orbit coupling, so its gap with that may be too wide. The ground state's two gaps alone don't show whether spin–orbit coupling has inverted the bands.", "With spin–orbit coupling a gap in r²SCAN+rVV10 is usually too narrow, unless the bands are inverted, so it needn't be nearer the real one than the gap without.", "r²SCAN+rVV10 can choose the wrong magnetic order, or give one to a crystal that really has none."], "caution": "Some of these results are doubtful; see the notes after them.", "values": {"energy_to_exchange_two_nearby_atoms_eV": null}, "structure": {"cell": {"a": 7.999, "c": 22.064}, "sites": [["Tl", "9d", 0.5, 0, 0.5], ["U", "3a", 0, 0, 0], ["Sb", "9e", 0.5, 0, 0], ["S", "6c", 0, 0, 0.2643], ["S", "18h", 0.1647, 0.8353, 0.067]], "relaxed_in": "r²SCAN+rVV10", "starting_structure": "a calculated one from the Alexandria database"}, "ground_state": {"method": "r²SCAN+rVV10", "program": "dft", "energy_above_hull_meV_per_atom": 52, "magnetic_order": "antiferromagnetic"}, "notes_on_the_results": {"notes": ["Those differ slightly, which adds to the error of any difference between the runs, and can by itself fail a check.", "Its energy isn't settled. The crystal itself has a lower form, into which the defect lets it relax. With both atoms back on their own sites, the supercell of 90 atoms relaxes to 5 meV per atom under the crystal, or 0.41 eV in all. There Sb has moved furthest, by 0.24 Å, and to within 0.1 Å the space group is C2. In a supercell of 90 atoms that repeats every 13.9 Å, the calculation gave 0.16 eV for the exchange of Sb–U (4.00 Å). The swap is set against the supercell relaxed without it, which lies 0.41 eV under the undistorted crystal. The cell's net moment changed by 4.00 μB. A lone swap's energy in this crystal may be very different, so nothing here counts as a value. A learned potential (PET-OMat) gave DFT its first guess.", "The remaining notes are on the crystal's structure and ground state.", "In its magnetic order, a distortion strains the crystal by up to 0.4%, which is averaged out in the structure that is given."]}, "run_times": {"this_property": ["The learned potential PET-OMat, relaxations of a supercell with an antisite pair (90 atoms, 8 defect positions): 43 s on 16 vCPUs (AMD EPYC).", "r²SCAN+rVV10 relaxation in a fixed cell, 5 runs (90 atoms, 5 k-points, spin-polarised): from 5.0 min (8 steps) to 19 min (10 steps) on 16 vCPUs, summing to 53 min.", "r²SCAN+rVV10 single point, 6 runs (spin-polarised): from 22 s (30 atoms, 15 k-points) to 18 min (90 atoms, 3×3×3 k-mesh) on 16 vCPUs, summing to 44 min.", "r²SCAN+rVV10 single point (30 atoms, 81 k-points, spin-polarised): 18 min on 16 vCPUs (Intel Xeon).", "Together these used 31 vCPU-hours.", "Its runs, timed or not, include those on the perfect crystal."]}}